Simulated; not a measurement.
{"formula": "Rb2HfI2Cl4", "space_group": "I4/mmm", "property": "relaxed structure and formation energy", "method": {"name": "r²SCAN+rVV10", "program": "dft"}, "notes": ["A learned potential took the relaxation's first steps, and DFT finished it. No distortion of lower symmetry was looked for, except any that an order of spins or orbitals brings, so the crystal may be unstable against one.", "The values with spin–orbit coupling rest on a further run, with no atom moved. All the others leave it out.", "The hull is built from a list of measured and predicted phases of these elements, in the same method. Most of those were relaxed by a learned potential and then loosely by DFT, which in a few left the potential's cell as it was.", "In our tests the cohesive energies of 22 transition metals missed by 0.4 eV per atom on average, and a compound carries its elements' errors in proportion.", "The formation energy is relative to bcc Rb, hcp Hf, solid I₂ and Cl₂ molecules.", "Our list of phases has no other structure of this formula, so none was compared.", "The gap of a halide in r²SCAN+rVV10 is typically 25 to 35% too narrow, by our tests.", "With spin–orbit coupling a gap in r²SCAN+rVV10 is usually too narrow, so it needn't be nearer the real one than the gap without."], "values": {"formation_energy_eV_per_atom": -2.018, "energy_above_hull_meV_per_atom": 20, "cohesive_energy_eV_per_atom": 3.85, "band_gap_eV": 3.34, "gap_is_direct": true, "least_direct_gap_eV": 3.34, "density_g_per_cm3": 4.13, "volume_Å3_per_atom": 33.26, "magnetic_order": "none", "formation_energy_with_spin_orbit_eV_per_atom": -2.012, "band_gap_with_spin_orbit_eV": 3.03, "least_direct_gap_with_spin_orbit_eV": 3.03, "dimensions_of_bonding": 3, "is_polar": false, "nearest_neighbours_Å": {"Hf–Cl": 2.44, "Hf–I": 2.86, "Rb–I": 3.74}, "neighbours": {"Rb": "4 I at 3.74 Å and 8 Cl at 3.77 Å [RbI₄Cl₈ cuboctahedron]", "Hf": "4 Cl at 2.44 Å and 2 I at 2.86 Å [HfCl₄I₂ octahedron]", "I": "1 Hf at 2.86 Å and 4 Rb at 3.74 Å", "Cl": "1 Hf at 2.44 Å and 4 Rb at 3.77 Å"}, "lowest_mixture_of_other_formulas": [{"formula": "Rb2HfCl6", "space_group": "Fm-3m", "share_of_atoms": 0.667, "formation_energy_eV_per_atom": -2.362, "structure_is_by_analogy": true}, {"formula": "Rb2HfI6", "space_group": "P2_1/c", "share_of_atoms": 0.333, "formation_energy_eV_per_atom": -1.39, "structure_is_from": "Alexandria"}], "energy_above_that_mixture_meV_per_atom": 20}, "structure": {"cell": {"a": 7.471, "c": 10.726}, "sites": [["Rb", "4d", 0, 0.5, 0.25], ["Hf", "2a", 0, 0, 0], ["I", "4e", 0, 0, 0.2668], ["Cl", "8h", 0.2308, 0.2308, 0]], "relaxed_in": "r²SCAN+rVV10", "before_relaxation": {"source": "a calculated one from the Alexandria database", "space_group": "I4/mmm", "cell": {"a": 7.741, "c": 11.119}, "sites": [["Rb", "4d", 0, 0.5, 0.25], ["Hf", "2a", 0, 0, 0], ["I", "4e", 0, 0, 0.2602], ["Cl", "8h", 0.2236, 0.2236, 0]]}}, "notes_on_the_results": {"notes": ["No moments survive from a start with parallel spins.", "The band gap is direct, at Γ."], "on_the_method": {"known_error": "On compounds with a large volume per atom in our tests, it missed measured formation enthalpies by 0.06 eV per atom and volumes by 1.7% on average. Its competing phases and elements may have used any of our builds. Put on one zero, their energies agreed within 0.13 meV per atom in nine of ten, but about one magnetic run in fifty ended in another state."}}, "run_times": {"relaxation_and_ground_state": ["The learned potential PET-MAD, first guess at the structure, which DFT may not use (9 atoms): 13 s on 4 vCPUs (AMD EPYC).", "r²SCAN+rVV10 single point, 3 runs (9 atoms): from 9 s (3×3×3 k-mesh) to 20 s (3×3×3 k-mesh, spin-polarised) on 4 vCPUs (Intel Xeon), summing to 48 s.", "r²SCAN+rVV10 relaxation (9 atoms, 3×3×3 k-mesh, 6 steps): 23 s on 4 vCPUs (Intel Xeon).", "r²SCAN+rVV10 single point with band energies, 2 runs (9 atoms, 3×3×3 k-mesh): 10 s (bands at 3 k-points) and 19 s (bands at 42 k-points) on 4 vCPUs (Intel Xeon).", "r²SCAN+rVV10+SOC single point with band energies, 2 runs (9 atoms, 3×3×3 k-mesh): 9 s (bands at 8 k-points) and 13 s (with a search for the band edges over many further k-points) on 16 vCPUs (Intel Xeon).", "Together these used 13 vCPU-minutes."]}}